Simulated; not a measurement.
{"formula": "Sr2MnCrCmO7", "space_group": "I4mm", "property": "magnetic ground state among collinear orders", "method": {"name": "r²SCAN+U (U = 1.7 eV on Mn and 1 eV on Cr)", "program": "dft", "known_error": "On oxides and halides with a U in our tests, it told rightly whether a magnet has a net moment or is an antiferromagnet in 158 of 184, missed measured ordered moments by 0.3 μB on average, and gave an order to 10 of 11 that really have none."}, "notes": ["The moments are spins alone, and a site's is that within a sphere whose radius is about 0.4 of its atom's shortest bond.", "The values with spin–orbit coupling rest on a further run, with no atom moved and the spins started along c. All the others leave it out.", "Moments that are too large can reverse the polarisation's sign, as they do in iron.", "Nearly all the compounds of Cm from which the hull is built are copies of like elements' compounds, so a missing competing phase is likelier than usual."], "caution": "Some of these results are doubtful; see the notes after them.", "values": {"magnetic_order": "ferrimagnetic", "kind_of_order_is_decided_in_this_method": false, "net_moment_μB_per_formula_unit": 7.58, "magnetisation_T": 0.6, "site_moments_μB": {"Mn": 2.86, "Cr": -2.15, "Cm": 6.64}, "spin_polarisation_at_fermi_level_percent": -61, "with_spin_orbit": {"sizes_of_spin_moments_μB": {"Mn": 2.85, "Cr": 2.16, "Cm": 6.46}, "net_spin_moment_μB_per_formula_unit": 7.39}, "without_it_on_the_same_k_points": {"sizes_of_spin_moments_μB": {"Mn": 2.85, "Cr": 2.16, "Cm": 6.64}, "net_spin_moment_μB_per_formula_unit": 7.56}, "list_of_orders": [{"order": "the ground state's order (spins opposed in all of the Cm–Cr pairs at 3.34 Å, none of the Cm–Mn pairs at 3.35 Å, none of the Mn–Mn pairs at 3.83 Å, none of the Cr–Cr pairs at 3.83 Å, all of the Cr–Mn pairs at 3.92 Å and all at 6.71 Å)", "energy_meV_per_magnetic_atom": -10.9}, {"order": "spins opposed in all of the Cm–Cr pairs at 3.34 Å, none of the Cm–Mn pairs at 3.35 Å, none of the Mn–Mn pairs at 3.83 Å, none of the Cr–Cr pairs at 3.83 Å, all of the Cr–Mn pairs at 3.92 Å and none at 6.71 Å", "energy_meV_per_magnetic_atom": -10.7}, {"order": "spins opposed in half of the Cm–Cr pairs at 3.34 Å, half of the Cm–Mn pairs at 3.35 Å, half of the Mn–Mn pairs at 3.83 Å, half of the Cr–Cr pairs at 3.83 Å, all of the Cr–Mn pairs at 3.92 Å and half at 6.71 Å", "energy_meV_per_magnetic_atom": -9.0}, {"order": "Cm opposed to Mn and Cr (spins opposed in all of the Cm–Cr pairs at 3.34 Å, all of the Cm–Mn pairs at 3.35 Å, none of the Mn–Mn pairs at 3.83 Å, none of the Cr–Cr pairs at 3.83 Å, none of the Cr–Mn pairs at 3.92 Å and none at 6.71 Å)", "energy_meV_per_magnetic_atom": -8.3}, {"order": "Cr and Cm opposed to Mn (spins opposed in none of the Cm–Cr pairs at 3.34 Å, all of the Cm–Mn pairs at 3.35 Å, none of the Mn–Mn pairs at 3.83 Å, none of the Cr–Cr pairs at 3.83 Å, all of the Cr–Mn pairs at 3.92 Å and all at 6.71 Å)", "energy_meV_per_magnetic_atom": -7.6}, {"order": "parallel spins", "energy_meV_per_magnetic_atom": 0}]}, "structure": {"cell": {"a": 3.826, "c": 20.083}, "sites": [["Sr", "2a", 0, 0, 0], ["Sr", "2a", 0, 0, 0.3675], ["Mn", "2a", 0, 0, 0.5863], ["Cr", "2a", 0, 0, 0.7807], ["Cm", "2a", 0, 0, 0.1847], ["O", "2a", 0, 0, 0.4919], ["O", "2a", 0, 0, 0.6808], ["O", "2a", 0, 0, 0.8779], ["O", "4b", 0, 0.5, 0.0926], ["O", "4b", 0, 0.5, 0.2725]], "relaxed_in": "r²SCAN+U (U = 1.7 eV on Mn and 1 eV on Cr)", "starting_structure": "a guess, made by putting other elements into another crystal's structure, with its cell estimated from like compounds, by learned potentials and a fit to DFT's volumes"}, "ground_state": {"method": "r²SCAN+U", "program": "dft", "energy_above_hull_meV_per_atom": 32}, "notes_on_the_results": {"notes": ["By their coarse meshes of k-points, the list's energies can be several meV off.", "The polarisation is averaged over about 0.1 eV, and is negative since it favours the minority spin.", "The magnetic order is undecided, since the lowest states are too close to rank with confidence. One of them has opposed spins and no net moment, and the values are for another. Spins are opposed in all of the Cm–Cr pairs at 3.32 Å and in none of the Cm–Mn pairs at 3.35 Å. The pairs that O bridges at over 140° are Cr–O–Cr at 3.83 Å (170°), all parallel; Mn–O–Mn at 3.83 Å (172°), all parallel; Cr–O–Mn at 3.90 Å (180°), all opposed; and Cm–O–Cm at 5.41 Å (177°), all parallel.", "This is the lowest state found from 12 collinear starts. The list's distances and energies, per Mn or Cr or Cm atom, are from rougher runs with fewer k-points, on the structure relaxed from parallel spins. With the two compared states relaxed and with the full k-points, this state lies 12.1 meV per Mn or Cr or Cm atom below parallel spins. The list leaves out further states, from −8.5 up.", "The Mn ions lie on a symmetry axis and, by a rough count from the net moment, may have their d level partly filled, and no run started from a Jahn–Teller distortion that alternates from ion to ion. So r²SCAN+U could have missed a gap that needs such a distortion, or an order of the orbitals or charges.", "The electrons with a U may settle in several states, and this is the lowest that a search found in this cell.", "It isn't a half-metal: the minority spin has a gap of 1.27 eV, but the Fermi level lies 0.30 eV below it.", "The crystal comes out as a metal with its U, which suits insulators: a U favours moments, and an order of charges or orbitals that would open a gap can be missed."]}}